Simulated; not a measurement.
{"formula": "AgHg2AlS4", "space_group": "I-42m", "property": "lattice thermal conductivity", "of": {"temperature_K": 600}, "method": {"name": "the phonons' Boltzmann equation with three-phonon, four-phonon and isotope scattering, and wave-like tunnelling between branches, on forces from r²SCAN", "program": "The DFT code, phono3py 4.13 and FourPhonon 1.3, with our own scripts for the force constants", "known_error": "In our tests near 300 K, some in PBEsol, crystals that were too anharmonic for this method or had imaginary modes came out at 0.3 to 4 times the measured value."}, "notes": ["The crystal is taken as perfectly ordered, and any mixing of its elements on one kind of site, as in a solid solution, would usually lower the conductivity, and greatly if their masses differ widely.", "Wavevectors q are in the reciprocal axes of the conventional cell.", "The values leave out spin–orbit coupling.", "The remaining notes are on the crystal's structure and ground state.", "r²SCAN puts Cu's and Ag's filled d levels too high, so such a compound's gap is typically 0.6 to 1.1 eV too narrow, and can close."], "caution": "Some of these results are doubtful; see the notes after them.", "values": {"conductivity_W_per_m_K": null}, "structure": {"cell": {"a": 5.837, "c": 11.056}, "sites": [["Ag", "2a", 0, 0, 0], ["Hg", "4d", 0, 0.5, 0.25], ["Al", "2b", 0, 0, 0.5], ["S", "8i", 0.2283, 0.2283, 0.3865]], "relaxed_in": "r²SCAN", "starting_structure": "a calculated one, made by putting other elements into a structure from the Materials Project or the Crystallography Open Database and relaxing it with the learned potential PET-OMat"}, "ground_state": {"method": "r²SCAN", "program": "dft", "energy_above_hull_meV_per_atom": 22, "magnetic_order": "none"}, "notes_on_the_results": {"notes": ["The conductivity isn't settled, since in displacements as large as thermal motion's at 600 K the cubic forces are 34.7% of the harmonic ones, and we trust force constants of the lattice at rest only up to 30%. The fitted force constants give no imaginary phonon.", "Its phonons' widths are on average 21.4% of their frequencies, counting none as over 100%, where we trust this perturbation theory only up to 8%. Without four-phonon scattering, whose calculated rates are unsure once they are so high, the mean width would be 11.0%. The solution itself came to 0.32 W/(m K), as a mean over directions. That and the figures below may be far off, and count as no values. In our tests, crystals that were too anharmonic mostly came out at 0.4 to 0.9 times their measured conductivities, but CuI at 4 times. The force constants were fitted to the forces in 140 randomly displaced supercells, with Born charges found by perturbation theory with r²SCAN.", "By direction, the solution came to 0.35 W/(m K) in the plane of a and b, and 0.27 along c.", "The heat capacity is 1.72 MJ/(m³ K). In displacements as large as classical thermal motion's, the cubic forces are 35% of the harmonic ones. The strongest bonds set that figure, which says little of a loosely held atom. Over all the modes, most of which carry little heat, the phonons' widths are on average 21.4% of their frequencies, and would be 11.0% without four-phonon scattering. Four-phonon collisions make 56% of the scattering of those that carry the heat.", "Half of the heat is carried by phonons below 30 cm⁻¹, and nine tenths below 229, in a spectrum that reaches 445 and whose widest gap runs from 347 to 404. Half is carried by free paths of over 1.2 nm, in modes that hold 1.2% of the heat capacity. Half is carried by phonons that are faster than 1.2 km/s, and half by those that live longer than 0.85 ps. These medians follow whichever modes still carry the heat, so more scattering can raise them.", "By frequency, in steps of 50 cm⁻¹ from zero, the shares of the heat are 64, 16, 2, 6, 5 and 3%, with 4% above 300. By branch, counted from the lowest at each wavevector, the first 6 carry 23, 22, 4, 3, 3 and 10%, and the other 18 together 36%.", "These are the 8 modes with the largest shares of the heat on this mesh of 1,210 wavevectors, each with its number of equivalent wavevectors, its frequency, speed and lifetime, and their joint share: branch 2 at q = (1/11, 0, 0), ×4, 9 cm⁻¹, 1.8 km/s, 14 ps, 5.9%; branch 1 at q = (1/11, 0, 0), ×4, 8 cm⁻¹, 1.4 km/s, 15 ps, 3.7%; branch 1 at q = (1/11, 0, 1/5), ×8, 10 cm⁻¹, 1.1 km/s, 11 ps, 3.2%; branch 2 at q = (1/11, 1/11, 1/5), ×8, 13 cm⁻¹, 1.2 km/s, 10 ps, 3.0%; branch 2 at q = (2/11, 1/11, 1/5), ×16, 18 cm⁻¹, 1.6 km/s, 2.8 ps, 2.7%; branch 2 at q = (1/11, 1/11, 0), ×4, 17 cm⁻¹, 2.0 km/s, 5.8 ps, 2.6%; branch 6 at q = (1/11, 1/11, 1/5), ×8, 38 cm⁻¹, 2.6 km/s, 1.5 ps, 2.3%; branch 1 at q = (2/11, 0, 1/5), ×8, 16 cm⁻¹, 1.5 km/s, 5.3 ps, 2.1%. The modes nearest Γ also stand for the longer waves that the mesh misses, so their shares, and those of the lowest frequencies, depend on the mesh. The four-phonon rates are sampled at random, so the lifetime and share of a mode that is scattered mostly that way can be far off.", "It would be 74% higher without four-phonon scattering, the same with one isotope of each element, and the same by relaxation times, which treat every collision as resisting the flow. Tunnelling between modes gives 70% of it, or 0.23 W/(m K), which is left out of the shares of the heat above. Our own correction for the longest sound waves, which phono3py's mesh samples poorly, gives 3% of the conductivity. In grains of 100 nm, whose walls scatter every phonon, it is 0.32 W/(m K), or 100% as much. Of the heat in those grains, tunnelling aside, half is carried below 33 cm⁻¹ and nine tenths below 233, and the lowest three branches carry 46%. With the bulk crystal's tunnelling, the conductivity within such a grain is 0.34 W/(m K) along a, 0.34 along b and 0.27 along c. Tunnelling isn't calculated again for the mean values without four-phonon scattering, with one isotope of each element and in grains, but is held at 0.23 W/(m K).", "By the fitted force constants, the lowest optical mode at Γ is 25 cm⁻¹, moving the atoms mostly perpendicular to c, with 49% of its kinetic energy on Ag, 37% on Hg and 12% on S; and the lowest mode of the waves that double the cell, at the zone-boundary point q = (0, 0, 1), is 17 cm⁻¹, moving the atoms mostly along c, with 94% of its kinetic energy on Hg. Under 40 cm⁻¹ the fit can be off by tens of cm⁻¹, and can hide a weak instability.", "At 600 K its phonons are strongly damped. Heat then also shifts their frequencies, which is left out, and can change the value by a third or more.", "A separate calculation of its harmonic spectrum, by frozen waves, found no imaginary mode at its own wavevectors."]}, "run_times": {"this_property": ["Drawing of randomly displaced supercells: 1 s on 4 vCPUs (AMD EPYC).", "r²SCAN single point, 76 runs: from 8 s (32 atoms, 12 k-points) to 34 s (40 atoms, 9 k-points) on 16 vCPUs, summing to 15 min.", "r²SCAN single point, 68 runs: from 11 s (24 atoms, 12 k-points) to 43 s (40 atoms, 6 k-points) on 4 vCPUs (AMD EPYC), summing to 25 min.", "r²SCAN DFPT permittivity and Born charges with their ground state (8 atoms, 147 k-points, 8×8×8 k-mesh for the density and further k-points of its own for the field's response): 31 s on 16 vCPUs (AMD EPYC).", "phono3py and FourPhonon, phonon Boltzmann transport with three-phonon scattering and randomly sampled four-phonon processes, after a fit of force constants to given forces (8 atoms, 1,210 three-phonon q-points): 2.0 min on 16 vCPUs (Intel Xeon).", "Together these used 6.3 vCPU-hours."]}}